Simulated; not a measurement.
{"film": "amorphous As₂Se₃", "gas": "Ar", "method": "Plane-wave PAW DFT in VASP 6.6.1, at Γ, in fixed periodic cells with one neutral molecule or atom of the gas. The learned potential PET-MAD-S 1.6, with D3, proposed the sites and paths, and chose the optimiser's steps. Any structure here was then relaxed on r²SCAN+rVV10's own forces, with a cutoff of 400 eV and VASP's standard PAW datasets for most non-metals. Those settings also gave the vibrations, and leave multiple bonds such as N₂'s about 1% too long. Energies are single points at those structures, with more accurate datasets and a cutoff of 600 eV, in r²SCAN+rVV10, rev-vdW-DF2, PBE0-D3(BJ) and r²SCAN. The last lacks long-range dispersion, and any of them may prefer another site or path than the first's. Spin is assumed to be absent. Energies have no zero-point or thermal term, unless they say so.", "cells": "The film is modelled by 6 periodic cells, with no surface, which were chosen from 10 for a low energy and a wide gap. First a learned NEP potential quenched them from the melt at a median of about 0.5 K/ps under 0.3 GPa, and the learned PET-MAD-S 1.6 annealed those. r²SCAN, in an earlier build of our DFT code, then aged each by keeping whichever of over 100 local disturbances lowered it, and r²SCAN+rVV10 relaxed it to zero stress. This case tried 5 of them, with their atoms relaxed again in VASP.", "check_against_measurements": "This case has no verdict of its own. r²SCAN+rVV10's medians, with zero-point energy, were compared with measurements by marks that were set beforehand. For He, Ne, H₂, O₂, Ar and N₂ in plain, melt-quenched amorphous SiO₂ they're 0.07 eV from silica glass's heats of solution on average, and five bind too strongly. That passes the mark of 0.1 eV, but is 64% of their mean size, so it shows little more than that they're small. SiO₂ of ordinary density that was built by bond switching does the same.", "known_errors": "These are in r²SCAN+rVV10, with percentages of the values' mean size. A case's cells scatter by 0.12 eV (33%) on average, as a standard deviation, so a median of five is itself rough. In cells of 22 films, nearly all of light elements, eight k-points, relaxing at the final settings, or single points in a second code (our DFT code) each moved the value by at most 0.006 eV (under 2%) on average, as did eight copies of the cell with one molecule, in the learned potential. A harder search from another seed found a site more than 0.05 eV lower in 1 of 30 cells, by 0.38 eV (57% of that one).", "film_alone": {"atoms_in_a_cell": {"As": 42, "Se": 63}, "density_g_per_cm3": 4.41, "median_gap_at_Γ_eV": {"r²SCAN+rVV10": 1.4, "rev-vdW-DF2": 1.16, "PBE0-D3(BJ)": 2.58, "r²SCAN": 1.42}}, "definitions": "A cell's energy of solution is that of moving one molecule or atom from the vacuum to the lowest site found in that cell, and is negative where it binds. The gas has to stay whole, with no new covalent bond, though it may bind to a metal's ion, and H₂O, NH₃, HF and H₂ to any cation. The potential relaxed it from dozens of starts in each cell, and r²SCAN+rVV10 from the lowest few of those. A real film also has rare sites that cells so small lack, which could hold the first of a gas more tightly. The gas's vibrations are harmonic, with the film held. One whose force constant is negative or under 0.05 eV/Å² is listed as soft, and is raised to that wherever it's used. The film's strain energy is that of its atoms as they stand, with the gas taken away, minus the relaxed film's. Two of the film's atoms count as bonded up to 0.33 Å beyond their covalent radii's sum, but not a metal to a metal, Si or Ge, nor two cations that only share an edge. A bond is listed as broken or made only if their distance also changes by more than 0.5 Å.", "cells_with_a_value": 5, "median_energy_of_solution_eV": {"r²SCAN+rVV10": -0.06, "rev-vdW-DF2": -0.03, "PBE0-D3(BJ)": -0.08, "r²SCAN": 0.17}, "methods_with_dispersion_agree": {"on_the_sign": true, "spread_eV": 0.05, "as_a_percent_of_r²SCAN+rVV10's": 83}, "r²SCAN+rVV10's_median_with_the_gas's_zero-point_energy_eV": -0.04, "by_cell": {"cell 1": {"energy_above_the_free_gas_eV": {"r²SCAN+rVV10": -0.06, "rev-vdW-DF2": -0.03, "PBE0-D3(BJ)": -0.08, "r²SCAN": 0.17}, "r²SCAN+rVV10": {"zero-point_energy_above_the_free_gas's_eV": 0.01, "gas's_wavenumbers_per_cm": [50, 70, 110], "nearest_contacts_Å": "Ar···As 3.40, Ar···As 3.40, Ar···As 3.44, Ar···Se 3.57, Ar···As 3.66, Ar···Se 3.70", "gas's_Bader_charge": -0.04, "from_its_centre_to_the_untouched_film's_nearest_atom_Å": 2.85, "film's_largest_move_Å": "Se 0.74", "film's_strain_energy_eV": 0.09, "film's_bonds_changed": "none", "film's_atoms_within_4_Å_of_that_centre": "As 1.95 -2.18 1.73; As 1.28 -1.27 -2.88; As -0.06 3.41 -0.41; Se -3.21 1.27 0.91; As -0.45 -2.72 2.41; Se -0.58 -3.51 -1.00; Se 1.83 1.02 -3.28; Se 2.22 1.83 2.72"}}, "cell 2": {"energy_above_the_free_gas_eV": {"r²SCAN+rVV10": -0.02, "rev-vdW-DF2": 0.01, "PBE0-D3(BJ)": -0.03, "r²SCAN": 0.21}, "r²SCAN+rVV10": {"zero-point_energy_above_the_free_gas's_eV": 0.01, "gas's_wavenumbers_per_cm": [40, 80, 120], "nearest_contacts_Å": "Ar···Se 3.26, Ar···Se 3.47, Ar···Se 3.47, Ar···Se 3.48, Ar···As 3.63, Ar···Se 3.72", "gas's_Bader_charge": -0.04, "from_its_centre_to_the_untouched_film's_nearest_atom_Å": 2.83, "film's_largest_move_Å": "Se 0.45", "film's_strain_energy_eV": 0.1, "film's_bonds_changed": "none", "film's_atoms_within_4_Å_of_that_centre": "Se 3.04 -1.02 0.58; Se -1.41 -0.53 -3.13; Se -3.23 1.22 -0.36; Se -0.11 3.02 1.74; As -3.43 -1.16 -0.29; Se -2.71 -1.55 2.02; Se 0.60 -3.21 2.00; Se -0.60 0.11 3.80; Se 2.21 -0.54 -3.24"}}, "cell 3": {"energy_above_the_free_gas_eV": {"r²SCAN+rVV10": 0.02, "rev-vdW-DF2": 0.05, "PBE0-D3(BJ)": -0.01, "r²SCAN": 0.25}, "r²SCAN+rVV10": {"zero-point_energy_above_the_free_gas's_eV": 0.02, "gas's_wavenumbers_per_cm": [70, 80, 120], "nearest_contacts_Å": "Ar···Se 3.35, Ar···Se 3.35, Ar···As 3.36, Ar···As 3.37, Ar···Se 3.46, Ar···As 3.56", "gas's_Bader_charge": -0.04, "from_its_centre_to_the_untouched_film's_nearest_atom_Å": 2.69, "film's_largest_move_Å": "Se 0.78", "film's_strain_energy_eV": 0.12, "film's_bonds_changed": "none", "film's_atoms_within_4_Å_of_that_centre": "Se -1.00 3.01 1.10; Se 1.27 -3.09 0.27; As 0.21 1.75 2.87; As -2.85 -1.74 0.45; Se 1.45 -0.62 -3.08; As 2.25 2.75 -0.24; Se -2.25 1.98 -2.06; Se -3.61 0.48 1.06; Se -2.91 -1.72 -2.04; As 0.37 1.43 -3.68"}}, "cell 4": {"energy_above_the_free_gas_eV": {"r²SCAN+rVV10": -0.16, "rev-vdW-DF2": -0.13, "PBE0-D3(BJ)": -0.18, "r²SCAN": 0.05}, "r²SCAN+rVV10": {"zero-point_energy_above_the_free_gas's_eV": 0.01, "gas's_wavenumbers_per_cm": [30, 60, 70], "nearest_contacts_Å": "Ar···Se 3.57, Ar···Se 3.62, Ar···Se 3.73, Ar···As 3.82, Ar···As 3.90, Ar···As 3.97", "gas's_Bader_charge": -0.03, "from_its_centre_to_the_untouched_film's_nearest_atom_Å": 2.79, "film's_largest_move_Å": "Se 2.74", "film's_strain_energy_eV": 0.09, "part_of_that_which_stays_once_the_film_is_relaxed_without_the_gas_eV": 0.07, "film's_bonds_changed": "none", "film's_atoms_within_4_Å_of_that_centre": "Se -3.54 -0.50 -0.11; Se 1.93 -3.05 -0.26; Se 2.24 2.40 1.77; As -0.37 -3.81 0.00; As 0.40 3.44 -1.79; As 1.38 -1.37 -3.46"}}, "cell 5": {"energy_above_the_free_gas_eV": {"r²SCAN+rVV10": -0.17, "rev-vdW-DF2": -0.16, "PBE0-D3(BJ)": -0.17, "r²SCAN": 0.05}, "r²SCAN+rVV10": {"zero-point_energy_above_the_free_gas's_eV": 0.01, "gas's_wavenumbers_per_cm": [40, 60, 100], "nearest_contacts_Å": "Ar···Se 3.57, Ar···Se 3.57, Ar···Se 3.60, Ar···Se 3.63, Ar···Se 3.77, Ar···Se 3.82", "gas's_Bader_charge": -0.03, "from_its_centre_to_the_untouched_film's_nearest_atom_Å": 3.25, "film's_largest_move_Å": "Se 0.36", "film's_strain_energy_eV": 0.04, "film's_bonds_changed": "none", "film's_atoms_within_4_Å_of_that_centre": "Se -2.79 -2.17 0.49; Se 1.12 2.74 -2.01; Se 3.49 -0.09 0.89; Se -3.40 1.27 0.00; Se -2.36 -0.70 -2.85; Se 2.38 -1.06 -2.80; As 3.01 2.27 1.09"}}}, "run_times": ["r²SCAN+rVV10 relaxation and vibrations of the free gas, in VASP (1 atoms): 98 s on 16 vCPUs (Intel Xeon).", "single points in r²SCAN+rVV10, then rev-vdW-DF2, then r²SCAN, then PBE0-D3(BJ), in VASP, 16 runs (1 to 106 atoms): 177 to 9,540 s each on 16 vCPUs (AMD EPYC, Intel Xeon).", "r²SCAN+rVV10 relaxation of the film alone, in VASP, 15 runs (105 atoms): 511 to 1,946 s each on 16 vCPUs (AMD EPYC, Intel Xeon).", "the search for sites and paths with the learned potential PET-MAD-S 1.6, 5 runs (106 atoms): 1,997 to 4,662 s each on 16 vCPUs (AMD EPYC).", "r²SCAN+rVV10 relaxation of the gas at a site, in VASP, 19 runs (106 atoms): 404 to 1,904 s each on 16 vCPUs (AMD EPYC, Intel Xeon).", "r²SCAN+rVV10 search for the saddle at a top, in VASP, 54 runs (106 atoms): 1,095 to 6,061 s each on 16 vCPUs (AMD EPYC, Intel Xeon).", "r²SCAN+rVV10 second search for a saddle, with the electrons converged to 1e-7 eV, in VASP, 5 runs (106 atoms): 1,831 to 2,342 s each on 16 vCPUs (AMD EPYC, Intel Xeon).", "r²SCAN+rVV10 relaxations from both sides of the highest top, in VASP, 5 runs (106 atoms): 1,871 to 3,840 s each on 16 vCPUs (AMD EPYC).", "single points in r²SCAN+rVV10, in VASP, 10 runs (105 atoms): 620 to 1,518 s each on 16 vCPUs (AMD EPYC, Intel Xeon).", "r²SCAN+rVV10 vibrations of the gas in the held film, in VASP, 10 runs (106 atoms): 711 to 1,940 s each on 16 vCPUs (AMD EPYC, Intel Xeon)."]}